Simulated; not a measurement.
{"formula": "RbNdMo2O8", "space_group": "Pbcn", "property": "point defect", "of": {"defect": "interstitial O"}, "method": {"name": "r²SCAN supercell at one k-point, searched from several starting structures in PBEsol, relaxed in VASP, given its energies by single points in our DFT code, corrected for its size, and set against HSE06's band edges", "program": "VASP 6.6.1 for the supercells' structures, with our DFT code for their energies, our DFT code for the band edges and the permittivity, and pydefect 0.10.1 for the correction", "known_error": "This sort of defect wasn't checked systematically, but donors' levels deeper than 0.1 eV were 0.4 eV from measured ones on average, and anion vacancies' 0.6 eV; formation energies were 0.5 eV off for Schottky and Frenkel pairs, nearly all in halides, and a like calculation of neutral oxygen vacancies was 0.8 eV off. All those tests but the oxygen vacancies' had VASP's energies for the supercells, and not our DFT code's. The cells weren't relaxed again in our DFT code, which would usually change the energies only slightly. A capture's relaxation and emission peak are more sensitive to that."}, "notes": ["Aligned by the mean electrostatic potential, HSE06's valence-band top lies 0.70 eV below r²SCAN's, and its conduction-band bottom 0.36 eV above r²SCAN's, whose gap is 4.07 eV with the supercell's settings. The 4f electrons of Nd are held in the core, so any band edge, level or trapping that they would bring is left out. Unless it is said below, a deep level stays put while those edges move, so its depth changes by that edge's shift.", "Each charge's spin was chosen at a k-point that splits degenerate levels, and in PBEsol unless another came close there, so a higher one may be the true one. Only its likeliest places were calculated, so a lower one may have been missed. Only the nearest neighbours are listed, so longer bonds may be left out. In such a compound of Mo, HSE06's gap may be too wide as well as too narrow, and the levels' depths err with it. The edges' error also passes into the formation energies of charged states, and of those with a shallow or localised carrier.", "The remaining notes are on the crystal's structure and ground state.", "Nd is calculated as trivalent, with its 4f electrons held in the core, so their moment and levels are left out. Its PAW file is pslibrary's, regenerated with an added f projector that was set by agreement with VASP.", "The gap in r²SCAN is usually too narrow, but the 4f levels that are left out, above all Pr's and Tb's, can really lie inside a wide gap, and make the real one narrower still."], "caution": "Some of these results are doubtful; see the notes after them.", "structure": {"cell": {"a": 5.184, "b": 19.056, "c": 8.261}, "sites": [["Rb", "4c", 0, 0.2299, 0.25], ["Nd", "4c", 0, 0.9933, 0.25], ["Mo", "8d", 0.0197, 0.3995, 0.5158], ["O", "8d", 0.1034, 0.3156, 0.9748], ["O", "8d", 0.2348, 0.4091, 0.683], ["O", "8d", 0.2205, 0.4015, 0.3431], ["O", "8d", 0.2452, 0.4629, 0.0011]], "relaxed_in": "r²SCAN", "starting_structure": "a measured one from the Crystallography Open Database"}, "values": {"host_band_gap_eV": 5.13, "stable_charges": [2, 1, 0, -2], "transition_levels": [{"charges": "+2/+1", "above_valence_band_eV": 1.19, "below_conduction_band_eV": 3.95}, {"charges": "+1/0", "above_valence_band_eV": 1.47, "below_conduction_band_eV": 3.66}, {"charges": "0/-2", "above_valence_band_eV": 3.08, "below_conduction_band_eV": 2.05}], "formation_energy_with_fermi_level_at_valence_band_top_eV": {"+2": null, "+1": 0.73, "0": 2.2, "-1": 5.58, "-2": 8.37}, "formation_energy_with_fermi_level_in_mid_gap_eV": 2.2, "growth_for_these_energies": {"favours_the_defect": "most", "chemical_potentials_from_elements_at_0_K_eV": {"O": -1.1}, "in_equilibrium_with": ["O₂ gas at 1000 K and 1 bar"]}, "opposite_growth": {"chemical_potentials_from_elements_at_0_K_eV": {"O": -2.99}, "in_equilibrium_with": ["solid Rb₂MoO₄ from the Materials Project", "solid NdMo₅O₈", "solid Nd₅Mo₂O₁₂ (structure by analogy)"], "adds_to_formation_energy_eV": 1.89}, "unpaired_electrons": {"+2": 2, "+1": 1, "0": 0, "-2": 0}}, "ground_state": {"method": "r²SCAN", "program": "our DFT code", "energy_above_hull_meV_per_atom": 0, "magnetic_order_without_4f_moments": "none"}, "notes_on_the_results": {"notes": ["Charges from +4 to −2 were calculated, in a supercell of 96 atoms whose images lie 9.8 Å apart. There, at one mean-value k-point, away from Γ, VASP relaxed 27 defect structures with PBEsol, and then, with r²SCAN, the best at each charge that the defect held. A relaxation stops, often at its first step in the second functional, once it is predicted to gain under 4 meV more in the first or 8 meV in the second, and that gain is counted. One that runs out of steps may have up to 50 meV left. The size correction (after Kumagai and Oba) uses a static permittivity taken as 6.3 to 10.4 by axis. In our DFT code's perturbation theory with r²SCAN a polar vibration is too near zero in frequency to fix the permittivity, and that vibration is taken as real and very soft.", "The formation energies and levels are from single points in our DFT code with r²SCAN, at the same k-point, on the structures that VASP relaxed: the perfect cell's and the defect's at charges of +2, +1, 0, −1 and −2. The elements' energies are our DFT code's too, as the chemical potentials are. The structures, the spins, the orbitals that decide which states count and the relaxation that follows a capture are VASP's. So are r²SCAN's own gap and band edges above, and the energy by which the perfect crystal traps a carrier, which therefore compares only roughly with the energies here. Our DFT code holds the 4f electrons of Nd in the core too, with an f projector that was set by agreement with VASP.", "The level (0/−2) takes more than one electron at once (negative U), and there the charge −1 lies 0.29 eV higher.", "At a charge of −2, it has 2 Mo at 2.12 Å, 4 O at 2.45 to 2.52 Å and 2 Nd at 2.49 Å, and 2 O atoms have moved 0.8 Å away from it. At a charge of 0, it has 1 O at 1.50 Å. At a charge of +1, with one unpaired electron and 94% of the atoms' spin on two O, it has 1 O at 1.35 Å. At a charge of +2, with two unpaired electrons and 97% of the atoms' spin on two O, it has 1 O at 1.23 Å, and one Rb atom has moved 1.2 Å away from it.", "From its element at 0 K, whatever else that would form, it costs 1.10 eV less.", "O₂ is taken as no richer than at 1000 K and 1 bar, and all else is at 0 K. With the Fermi level near enough to the valence-band top, or less than 0.95 eV below the conduction-band bottom, its energy may be below zero, and if so it would form until it had pushed the Fermi level back.", "At one or more charges, the potentials at the distant atoms, on which the correction for the supercell's size is aligned, disagree among themselves. So that correction is unusually uncertain there, and the values that it's likeliest to spoil aren't given."]}, "run_times": {"this_property": ["Our DFT code, r²SCAN single point (48 atoms, 12 k-points): 31 s on 4 vCPUs (AMD EPYC).", "Our DFT code, HSE06 single point with band energies (48 atoms, 8 k-points, bands at 1 k-point): 2.8 min on 32 vCPUs (AMD EPYC).", "Our DFT code, r²SCAN single point with band energies (48 atoms, 24 k-points, bands at 4 k-points): 17 s on 16 vCPUs (AMD EPYC).", "Our DFT code, r²SCAN DFPT Γ-point phonons, permittivity and Born charges with their ground state (48 atoms, 12 k-points): 29 min on 16 vCPUs (AMD EPYC).", "pydefect, finite-size charge corrections, 29 runs: 2 to 4 s each on 4 vCPUs, summing to 80 s.", "Our DFT code, r²SCAN single point, 6 runs (1 k-point): from 12 s (96 atoms) to 79 s (97 atoms, charged cell) on 16 vCPUs (Intel Xeon), summing to 4.8 min.", "Its runs, timed or not, include those on the perfect crystal, and any on an element, but not those behind its hull of competing phases."]}}